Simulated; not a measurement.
{"formula": "Hf4Rh12P", "space_group": "Im-3m", "property": "electric field gradients and quadrupole couplings", "method": {"name": "r²SCAN", "program": "dft", "known_error": "In our tests on 74 crystals, 83 quadrupole couplings of various elements lay typically 10% from the measured ones, and within 25% four times in five, though small ones can be far off."}, "notes": ["The gradients are for atoms at rest. Vzz is the tensor's principal value of largest size. A coupling is the size of eQVzz/h, for the isotope's tabulated quadrupole moment Q (Stone, IAEA, INDC(NDS)-0833, 2021). A site's number counts its element's sites in the structure's order.", "Spin–orbit coupling is left out, which can move the gradients at and beside Hf. In our tests it moved some heavy elements' by next to nothing, and Bi's in Bi₂Se₃ by over half."], "caution": "Some of these results are doubtful; see the notes after them.", "values": {"sites": {"Hf": {"Vzz_1e21_V_per_m2": 2.83, "asymmetry": 0.0, "Vzz_axis": "along ⟨111⟩", "isotope": "177Hf", "quadrupole_coupling_size_MHz": 230, "highest_NQR_line_MHz": 49.4}, "Rh1": {"Vzz_1e21_V_per_m2": -5.49, "asymmetry": 0.0}, "Rh2": {"Vzz_1e21_V_per_m2": 0.73, "asymmetry": 0.0}, "P": {"Vzz_1e21_V_per_m2": 0.0}}}, "structure": {"cell": {"a": 8.001}, "sites": [["Hf", "8c", 0.25, 0.25, 0.25], ["Rh", "12d", 0.25, 0, 0.5], ["Rh", "12e", 0.2717, 0, 0], ["P", "2a", 0, 0, 0]], "relaxed_in": "r²SCAN", "starting_structure": "a guess, made by putting other elements into another crystal's structure, and relaxing or resizing it with learned potentials"}, "ground_state": {"method": "r²SCAN", "program": "dft", "energy_above_hull_meV_per_atom": 0, "magnetic_order": "none"}, "notes_on_the_results": {"notes": ["Among the atoms of Hf, Vzz lies along 4 different directions.", "At Rh1 and Rh2, a coarser mesh of k-points may change the gradient by up to a quarter, or by 0.04 × 10²¹ V/m² where it is small."]}, "run_times": {"this_property": ["r²SCAN single point with electric field gradients, 2 runs (17 atoms): 26 s (7×7×7 k-mesh) and 37 s (9×9×9 k-mesh) on 4 vCPUs (Intel Xeon)."]}}